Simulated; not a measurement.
{"formula": "K2CaHgF6", "space_group": "P2_1/c", "property": "electric field gradients and quadrupole couplings", "method": {"name": "r²SCAN", "program": "dft", "known_error": "These runs use's own PAW data, which differ from the ground state's."}, "notes": ["The gradients are for atoms at rest. Vzz is the tensor's principal value of largest size. A coupling is the size of eQVzz/h, for the isotope's tabulated quadrupole moment Q (Stone, IAEA, INDC(NDS)-0833, 2021). A site's number counts its element's sites in the structure's order.", "Spin–orbit coupling is left out, which can move the gradients at and beside Hg. In our tests it moved some heavy elements' by next to nothing, and Bi's in Bi₂Se₃ by over half.", "We haven't compared a gradient at Hg with measurement, so the known error doesn't cover it.", "The remaining notes are on the crystal's structure and ground state.", "The gap of a halide in r²SCAN is typically 25 to 35% too narrow, by our tests.", "With spin–orbit coupling a gap in r²SCAN is usually too narrow, so it needn't be nearer the real one than the gap without."], "values": {"sites": {"K": {"Vzz_1e21_V_per_m2": -1.19, "asymmetry": 0.23, "isotope": "39K", "quadrupole_coupling_size_MHz": 1.74, "highest_NQR_line_MHz": 0.876}, "Ca": {"Vzz_1e21_V_per_m2": 0.4, "asymmetry": 0.69, "isotope": "43Ca", "quadrupole_coupling_size_MHz": 0.398, "highest_NQR_line_MHz": 0.081}, "Hg": {"Vzz_1e21_V_per_m2": -2.74, "asymmetry": 0.69, "Vzz_axis": "at 33° to its shortest bond (to F)", "isotope": "201Hg", "quadrupole_coupling_size_MHz": 25.6, "highest_NQR_line_MHz": 13.8}, "F1": {"Vzz_1e21_V_per_m2": 6.33, "asymmetry": 0.04}, "F2": {"Vzz_1e21_V_per_m2": 5.99, "asymmetry": 0.09}, "F3": {"Vzz_1e21_V_per_m2": 6.05, "asymmetry": 0.09}}}, "structure": {"cell": {"a": 6.139, "b": 6.306, "c": 10.649, "beta": 125.02}, "sites": [["K", "4e", 0.2647, 0.0491, 0.7504], ["Ca", "2a", 0, 0, 0], ["Hg", "2d", 0.5, 0, 0.5], ["F", "4e", 0.1533, 0.0354, 0.2466], ["F", "4e", 0.2525, 0.7123, 0.0513], ["F", "4e", 0.3389, 0.2034, 0.048]], "relaxed_in": "r²SCAN", "starting_structure": "a calculated one from the Alexandria database"}, "ground_state": {"method": "r²SCAN", "program": "dft", "energy_above_hull_meV_per_atom": 18, "magnetic_order": "none"}, "run_times": {"this_property": ["r²SCAN single point with electric field gradients (20 atoms, 120 k-points): 37 s on 4 vCPUs (Intel Xeon)."]}}